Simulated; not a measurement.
{"formula": "TiTa4W", "space_group": "C2/m", "property": "electric field gradients and quadrupole couplings", "method": {"name": "r²SCAN", "program": "dft", "known_error": "In our tests on 74 crystals, 83 quadrupole couplings of various elements lay typically 10% from the measured ones, and within 25% four times in five, though small ones can be far off."}, "notes": ["The gradients are for atoms at rest. Vzz is the tensor's principal value of largest size. A coupling is the size of eQVzz/h, for the isotope's tabulated quadrupole moment Q (Stone, IAEA, INDC(NDS)-0833, 2021). A site's number counts its element's sites in the structure's order.", "Spin–orbit coupling is left out, which can move the gradients at and beside Ta and W. In our tests it moved some heavy elements' by next to nothing, and Bi's in Bi₂Se₃ by over half.", "We haven't compared a gradient at W with measurement, so the known error doesn't cover it."], "caution": "Some of these results are doubtful; see the notes after them.", "structure": {"cell": {"a": 9.79, "b": 4.619, "c": 5.661, "beta": 125.08}, "sites": [["Ti", "2a", 0, 0, 0], ["Ta", "4i", 0.3231, 0, 0.6656], ["Ta", "4i", 0.3403, 0, 0.1798], ["W", "2c", 0, 0, 0.5]], "relaxed_in": "r²SCAN", "starting_structure": "a calculated one from the Alexandria database"}, "values": {"sites": {"Ti": {"Vzz_1e21_V_per_m2": 0.76, "asymmetry": 0.48, "Vzz_axis": "along b", "isotope": "49Ti", "quadrupole_coupling_size_MHz": 4.54, "highest_NQR_line_MHz": 0.95}, "Ta1": {"Vzz_1e21_V_per_m2": -6.78, "asymmetry": 0.15, "isotope": "181Ta", "quadrupole_coupling_size_MHz": 519, "highest_NQR_line_MHz": 111}, "Ta2": {"Vzz_1e21_V_per_m2": 7.35, "asymmetry": 0.66, "isotope": "181Ta", "quadrupole_coupling_size_MHz": 564, "highest_NQR_line_MHz": 115}, "W": {"Vzz_1e21_V_per_m2": 9.37, "asymmetry": 0.12}}}, "ground_state": {"method": "r²SCAN", "program": "dft", "energy_above_hull_meV_per_atom": 42, "magnetic_order": "none"}, "notes_on_the_results": {"notes": ["At Ta1, Ta2 and W, a coarser mesh of k-points may change the gradient by up to a quarter, or by 0.04 × 10²¹ V/m² where it is small."]}, "run_times": {"this_property": ["r²SCAN single point with electric field gradients, 2 runs (6 atoms): 14 s (1,728 k-points) and 27 s (3,888 k-points) on 16 vCPUs (AMD EPYC)."]}}